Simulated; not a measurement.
{"formula": "Sc2Mn3Ru", "space_group": "P6_3/mmc", "property": "Bader charges", "method": {"name": "r²SCAN, with Bader's analysis of the density", "program": "our DFT code", "known_error": "In our tests on over 100 crystals, our DFT code's and VASP's mean charges of an element differed by 0.01 e in the median, and by about 0.3 e at most, in perchlorates, where our DFT code's match a calculation with all the electrons."}, "notes": ["A Bader charge is not an oxidation state: in a salt it's usually smaller, and in an alloy it also counts how the atoms share the space.", "Our own script averages the atoms' charges, and gives any maximum of the density on a bond between two like atoms of a non-metal or metalloid to those atoms.", "Electrons between the atoms, as in an electride, count as an atom's unless the density has a maximum there.", "The remaining notes are on the crystal's structure and ground state.", "A non-collinear magnetic order, of which none was calculated, may be lower.", "r²SCAN can give a metal moments that are too large, or that the real one lacks, and can choose the wrong order.", "r²SCAN's large moments on Mn made several metals' volumes over 5% too large in our tests."], "caution": "The crystal's structure or ground state is in some doubt; see the notes after the results.", "structure": {"cell": {"a": 5.121, "c": 8.595}, "sites": [["Sc", "4f", "1/3", "2/3", 0.0616], ["Mn", "6h", 0.8302, 0.6604, 0.25], ["Ru", "2a", 0, 0, 0]], "relaxed_in": "r²SCAN", "starting_structure": "a calculated one from the Alexandria database"}, "values": {"mean_charges_e": {"Sc": 1.48, "Mn": -0.37, "Ru": -1.84}, "mean_basin_volumes_Å3": {"Sc": 11.5, "Mn": 16.7, "Ru": 24.4}}, "ground_state": {"method": "r²SCAN", "program": "our DFT code", "energy_above_hull_meV_per_atom": 3, "magnetic_order": "antiferromagnetic", "kind_of_order_is_decided_in_this_method": false}, "notes_on_the_results": {"notes": ["The remaining notes are on the crystal's structure and ground state.", "The magnetic order is undecided, since the lowest states are too close to rank with confidence.", "In its magnetic order, a distortion strains the crystal by up to 2.7% and shifts atoms by up to 0.08 Å, which is averaged out in the structure that is given."]}, "run_times": {"this_property": ["Our DFT code, r²SCAN single point with Bader charges (12 atoms, 600 k-points, spin-polarised): 1.8 min on 16 vCPUs (Intel Xeon)."]}}